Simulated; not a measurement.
{"material": "amorphous Al₂O₃", "defect": "holes trapped by the film itself, singly and as a closed-shell pair", "method": "These results are calculated by density functional theory, in the hybrid HSE06 unless a key names another functional. The film is modelled by 6 periodic cells, with no surface, which were chosen from 8 for a low energy and a wide gap. First the learned potential PET-MAD-S 1.6 quenched them from the melt at about 60 K/ps, with springs to keep hot anions from pairing. r²SCAN then aged each by keeping whichever of over 100 local disturbances lowered it, and r²SCAN+rVV10 relaxed it to zero stress. Plain r²SCAN then relaxed its atoms once more. Each site is one cell, with the deepest trap that was found in it at each charge. A pair can lie elsewhere than a single carrier, or switch several bonds, so U needn't be one trap's. Our plane-wave PAW DFT code relaxed each charge at fixed volume and spin, first in r²SCAN (500 eV) from distorted starts and from the neighbouring charges' structures, and then in HSE06 (450 eV) from the best of those, at the k-point (¼, ¼, ¼), with Γ too for the band edges. Spin–orbit coupling and zero-point motion are left out. Charged cells have Kumagai and Oba's correction, and vertical levels that of Gake et al., both in our own code, with the film's dielectric constants from perturbation theory in r²SCAN, at Γ in one to three of its cells.", "known_error": "In our tests, mostly on vacancies, H and main-group guests in oxides and nitrides, a site's thermodynamic level in HSE06 moved by 0.05 eV in VASP at the same structures (root mean square), by 0.2 in a cell four times as large, and by 0.2 with 60% more starts, which moved a mean of six sites by 0.1. Most hardly moved, and a few by 1 eV or more. Those starts moved HSE06's vertical levels by 0.4 eV, and formation energies in both HSE06 and r²SCAN by 0.2, apart from two sites in Si₃N₄. Where we compared them, HSE06's gaps of such cells lay from about 1.5 eV under measured ones (SiO₂ and AlN) to about 1 over (Nb₂O₅), so whether a level near an edge is in a real film's gap isn't settled.", "check_against_measurements": "In HSE06, eleven vertical levels in amorphous oxides were 0.9 eV from measured absorption, photoemission and detrapping energies (root mean square), which misses our bar of 0.6, though an absorption also has the attraction that these leave out. The error in a change was 1.2 eV, against 2.1 for predicting none. HSE06's thermodynamic levels in two silicate glasses failed against redox potentials in melts: under 80% of pairs were in order, and changes were worse than predicting none. A melt compensates each charge and these cells don't, and the errors follow the defect's charge, by about 1 eV for each unit.", "definitions": "A level is the Fermi level at which two relaxed charges are equal in energy, whatever barrier lies between them. A vertical level keeps the atoms of its first charge, and has no attraction between electron and hole. Each method's edges are its own highest filled and lowest empty levels of the same cell with nothing added. They can be tail states, and they and the film's own traps can lie on the miscoordinated atoms that a fast quench leaves. U is the level at which a charge gains an electron less that at which it loses one. A carrier counts as spread if under about half of it lies in a sphere of 15 atoms' volume. So small a cell can't hold a shallow, hydrogen-like state. A state with no unpaired electron is spin-restricted. Each method has its own state of each charge, which is the lowest that it found, except that one with a spread carrier has to be 0.7 eV lower to count. Charges that weren't tried can be lower, as the film itself can trap further carriers. A bond is any contact within 0.45 Å of the covalent radii's sum that no third atom bridges at over 80°. An atom's spin or share is that in its Voronoi cell.", "charges_tried": ["+2", "+1", "0"], "site": "2 of 6", "the_host_cells_atoms_by_number_of_bonds_in_r2scan": {"Al": {"4": 15, "5": 23, "6": 6}, "O": {"3": 53, "4": 13}}, "structure_before_relaxing_made_from_the_r2scan_host": {"lattice_angstrom": [[10.613, 0.201, -0.081], [0.205, 10.437, 0.081], [-0.082, 0.079, 10.507]], "positions_angstrom": {"Al1": [0.09, 1.56, 0.84], "Al2": [10.36, 4.73, 2.03], "Al3": [6.08, 9.12, 5.41], "Al4": [9.08, 7.19, 0.72], "Al5": [10.92, 10.19, 6.19], "Al6": [1.1, 4.56, 4.69], "Al7": [6.62, 8.23, 0.24], "Al8": [9.06, 8.56, 5.36], "Al9": [1.17, 6.33, 0.69], "Al10": [4.14, 3.89, 6.07], "Al11": [7.08, 5.2, 1.77], "Al12": [8.58, 2.74, 2.85], "Al13": [2.58, 0.48, 10.49], "Al14": [9.51, 4.34, 10.03], "Al15": [2.22, 7.5, 3.26], "Al16": [2.23, 0.08, 2.8], "Al17": [2.49, 2.92, 2.47], "Al18": [5.13, 1.25, 6.06], "Al19": [7.21, 7.86, 8.08], "Al20": [0.53, 5.56, 7.91], "Al21": [8.42, 10.6, 7.16], "Al22": [1.73, 3.21, 9.79], "Al23": [7.7, 0.56, 4.2], "Al24": [4.94, 3.39, 0.65], "Al25": [4.23, 6.46, 1.15], "Al26": [4.42, 6.78, 4.52], "Al27": [8.57, 10.39, 1.24], "Al28": [3.4, 0.84, 7.99], "Al29": [3.11, 9.39, 5.75], "Al30": [7.22, 7.48, 3.51], "Al31": [3.38, 5.25, 9.05], "Al32": [4.31, 8.61, 8.99], "Al33": [5.32, 0.55, 1.58], "Al34": [9.28, 2.84, 5.79], "Al35": [1.35, 7.0, 5.89], "Al36": [0.6, 8.96, 0.97], "Al37": [8.89, 1.88, 8.99], "Al38": [0.77, 8.59, 8.83], "Al39": [8.07, 4.79, 7.88], "Al40": [5.87, 0.5, 9.29], "Al41": [1.98, 2.05, 5.36], "Al42": [5.67, 2.74, 3.42], "Al43": [5.21, 6.2, 7.2], "Al44": [8.29, 5.3, 4.63], "O45": [8.32, 8.74, 7.01], "O46": [2.55, 9.13, 3.89], "O47": [5.61, 7.96, 4.1], "O48": [4.9, 7.86, 0.37], "O49": [7.68, 9.16, 4.2], "O50": [2.32, 1.61, 3.64], "O51": [1.3, 4.11, 2.92], "O52": [4.42, 4.56, 7.69], "O53": [2.65, 3.84, 5.13], "O54": [8.09, 3.51, 9.12], "O55": [4.93, 5.49, 5.53], "O56": [3.56, 0.18, 1.6], "O57": [6.92, 5.65, 3.52], "O58": [7.93, 7.68, 9.81], "O59": [6.89, 6.04, 7.9], "O60": [4.64, 10.19, 5.4], "O61": [0.76, 0.08, 1.77], "O62": [8.58, 7.0, 4.72], "O63": [9.1, 1.82, 7.19], "O64": [3.36, 1.94, 6.51], "O65": [9.35, 4.43, 3.54], "O66": [6.83, 9.94, 0.89], "O67": [7.57, 0.63, 8.7], "O68": [8.4, 4.39, 6.17], "O69": [5.33, 2.82, 5.15], "O70": [6.1, 9.01, 8.99], "O71": [10.71, 7.76, 10.08], "O72": [4.14, 6.87, 8.51], "O73": [3.13, 7.54, 5.64], "O74": [3.75, 6.57, 2.88], "O75": [10.49, 2.8, 9.6], "O76": [10.85, 8.54, 5.49], "O77": [1.85, 2.16, 0.93], "O78": [9.48, 8.92, 1.32], "O79": [8.15, 2.31, 4.53], "O80": [1.4, 6.33, 4.22], "O81": [1.78, 4.55, 8.55], "O82": [2.77, 6.14, 10.64], "O83": [0.5, 5.4, 6.19], "O84": [0.35, 2.83, 5.37], "O85": [1.73, 7.82, 1.67], "O86": [5.88, 7.9, 6.69], "O87": [1.59, 0.27, 5.76], "O88": [7.36, 7.29, 1.71], "O89": [10.36, 6.49, 1.81], "O90": [0.6, 4.6, 0.35], "O91": [8.48, 0.91, 2.59], "O92": [5.16, 1.19, 7.84], "O93": [9.6, 5.42, 8.55], "O94": [9.32, 0.88, 0.03], "O95": [9.36, 10.47, 5.44], "O96": [4.26, 3.12, 2.33], "O97": [1.21, 7.22, 7.77], "O98": [6.96, 3.41, 2.33], "O99": [9.81, 3.02, 1.61], "O100": [6.74, 0.37, 5.86], "O101": [2.28, 1.61, 9.1], "O102": [5.49, 5.13, 0.93], "O103": [5.94, 1.0, 3.18], "O104": [5.6, 1.76, 0.26], "O105": [8.56, 5.19, 0.74], "O106": [3.3, 9.5, 7.62], "O107": [3.5, 3.78, 10.14], "O108": [4.25, 10.33, 9.73], "O109": [1.6, 9.6, 10.1], "O110": [10.49, 9.99, 7.86]}}, "gap_in_hse06_ev": 5.55, "gap_in_r2scan_ev": 4.45, "levels": [{"charges": "+2/+1", "above_valence_edge_in_hse06_ev": 0.55, "below_conduction_edge_in_hse06_ev": 5.01, "above_valence_edge_in_r2scan_ev": -0.47}, {"charges": "+1/0", "above_valence_edge_in_hse06_ev": 0.69, "below_conduction_edge_in_hse06_ev": 4.86, "above_valence_edge_in_r2scan_ev": -0.09}, {"charges": "+2/0", "above_valence_edge_in_hse06_ev": 0.62, "below_conduction_edge_in_hse06_ev": 4.93, "above_valence_edge_in_r2scan_ev": -0.28}], "vertical_levels": [{"from_charge": "+1", "to_charge": "0", "above_valence_edge_in_hse06_ev": 3.07, "below_conduction_edge_in_hse06_ev": 2.48}], "u_by_charge_in_hse06_ev": {"+1": 0.15}, "states_in_hse06": [{"charge": "+2", "unpaired_electrons": 0, "carriers": "bound", "lowest_of_the_charges_tried_at_fermi_levels": "below 0.55 eV", "correction_included_in_hse06_ev": 0.91, "new_bonds_between_anions": ["O70–O86 at 1.45 Å"], "trapped_pairs": [{"what": "two holes, in a new bond", "mainly_on": [{"atom": "O70", "bonds": "O at 1.45, Al at 1.82, Al at 1.87 Å"}, {"atom": "O86", "bonds": "O at 1.45, Al at 1.89, Al at 2.12 Å"}]}], "unpaired_electrons_tried_in_either_method": [0], "starts": {"HSE06": 2, "r²SCAN": 17}, "largest_force_ev_per_angstrom": 0.036, "relaxed_positions_of_atoms_that_moved_over_0.15_angstrom": {"Al3": [6.08, 9.25, 5.33], "Al7": [6.62, 8.24, 0.55], "Al13": [2.76, 0.24, 10.41], "Al19": [7.5, 7.71, 8.21], "Al40": [5.83, 0.9, 9.29], "Al43": [5.19, 6.07, 7.26], "O47": [5.64, 7.9, 4.28], "O48": [4.97, 7.84, 0.22], "O58": [7.81, 7.85, 9.92], "O61": [0.86, 0.08, 1.59], "O70": [5.93, 8.61, 8.06], "O77": [1.81, 2.3, 0.98], "O86": [5.73, 8.05, 6.74], "O92": [5.12, 1.34, 7.79], "O101": [2.4, 1.49, 9.2], "O108": [4.55, 10.22, 9.66], "O109": [1.82, 9.37, 10.03]}}, {"charge": "+1", "unpaired_electrons": 1, "carriers": "bound", "lowest_of_the_charges_tried_at_fermi_levels": "above 0.55 eV and below 0.69 eV", "correction_included_in_hse06_ev": 0.22, "atoms_with_most_spin": [{"atom": "O89", "spin": 0.73, "bonds": "Al at 1.83, Al at 1.84 Å"}, {"atom": "O105", "spin": 0.24, "bonds": "Al at 1.82, Al at 1.88, Al at 2.05, Al at 2.31 Å"}], "other_minima": [{"uncorrected_energy_over_this_in_hse06_ev": 0.38, "unpaired_electrons": 1}, {"uncorrected_energy_over_this_in_hse06_ev": 0.55, "unpaired_electrons": 1}], "unpaired_electrons_tried_in_either_method": [1], "starts": {"HSE06": 6, "r²SCAN": 9}, "largest_force_ev_per_angstrom": 0.032, "relaxed_positions_of_atoms_that_moved_over_0.15_angstrom": {"Al9": [1.26, 6.32, 0.53], "Al13": [2.58, 0.26, 10.51], "Al22": [1.85, 3.11, 9.78], "O61": [0.94, 0.08, 1.53], "O77": [1.84, 2.35, 0.99], "O85": [1.45, 7.6, 1.76], "O89": [9.9, 6.48, 2.04], "O90": [0.5, 4.75, 0.51], "O101": [2.23, 1.45, 9.19], "O109": [1.74, 9.3, 10.1]}}, {"charge": "0", "unpaired_electrons": 0, "lowest_of_the_charges_tried_at_fermi_levels": "above 0.69 eV", "unpaired_electrons_tried_in_either_method": [0], "starts": {"HSE06": 2, "r²SCAN": 4}, "largest_force_ev_per_angstrom": 0.012}]}